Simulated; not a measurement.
{"formula": "AuRhTeO6", "space_group": "P-31c", "property": "Bader charges", "method": {"name": "r²SCAN, with Bader's analysis of the density", "program": "our DFT code", "known_error": "In our tests on over 100 crystals, our DFT code's and VASP's mean charges of an element differed by 0.01 e in the median, and by about 0.3 e at most, in perchlorates, where our DFT code's match a calculation with all the electrons."}, "notes": ["A Bader charge is not an oxidation state: in a salt it's usually smaller, and in an alloy it also counts how the atoms share the space.", "Our own script averages the atoms' charges, and gives any maximum of the density on a bond between two like atoms of a non-metal or metalloid to those atoms.", "The values leave out spin–orbit coupling.", "The remaining notes are on the crystal's structure and ground state.", "r²SCAN can choose the wrong magnetic order, or give one to a crystal that really has none."], "caution": "The crystal's structure or ground state is in some doubt; see the notes after the results.", "structure": {"cell": {"a": 5.184, "c": 9.21}, "sites": [["Au", "2b", 0, 0, 0], ["Rh", "2c", "1/3", "2/3", 0.25], ["Te", "2d", "2/3", "1/3", 0.25], ["O", "12i", 0.006, 0.3668, 0.633]], "relaxed_in": "r²SCAN", "starting_structure": "a calculated one from the Alexandria database"}, "values": {"mean_charges_e": {"Au": 1.25, "Rh": 1.54, "Te": 3.29, "O": -1.01}, "mean_basin_volumes_Å3": {"Au": 16.4, "Rh": 11.2, "Te": 9.0, "O": 11.8}}, "ground_state": {"method": "r²SCAN", "program": "our DFT code", "energy_above_hull_meV_per_atom": 105, "magnetic_order": "antiferromagnetic", "kind_of_order_is_decided_in_this_method": false}, "notes_on_the_results": {"notes": ["The remaining notes are on the crystal's structure and ground state.", "The magnetic order is undecided, since the states that were compared may fill their orbitals differently.", "Without a U, the gap in r²SCAN of a compound with moments on an open d shell can be several times too narrow."]}, "run_times": {"this_property": ["Our DFT code, r²SCAN single point with Bader charges (18 atoms, 196 k-points, spin-polarised): 23 s on 16 vCPUs (AMD EPYC)."]}}